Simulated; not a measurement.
{"property": "adsorption energy", "adsorbate": "HCOOH", "adsorbate_name": "formic acid", "adsorbate_formula": "CH2O2", "surface": "bare rutile SnO₂(110)", "series": ["Adsorption of HCOOH on bare oxides, changing the oxide", "Adsorption of HCOOH on the bare (110) faces of rutile oxides, changing the metal", "Adsorption of HCOOH on rutile SnO₂(110), changing how the surface is ended"], "definition": "The energy of the slab with one adsorbate, less those of the relaxed clean slab and the free adsorbate, so that a negative one means binding. It has no zero-point, thermal or spin–orbit term.", "method": "Plane-wave PAW DFT, with a dipole correction and Gaussian smearing of 0.01 eV, extrapolated to none. r²SCAN+rVV10 relaxed the slabs at a cutoff of 570 eV with the Γ point. rev-vdW-DF2, RPBE-D3, HSE06-D3 and ωB97M-V are self-consistent single points on those structures, at 510 eV (570 for ωB97M-V). D3 is the dftd3 library's, with zero damping for RPBE and Becke–Johnson damping for HSE06. The free adsorbate is in a box, at Γ. The DFT code's cutoffs are the middle of a smooth edge, and its single points have its search for lower electronic states. The slab's runs have no spin, and that with the adsorbate was tested for a magnetic state.", "slab": "The slab was cut from the bulk crystal, with 4 trilayers, of which the lowest 2 are held. Its back is bare and relaxed. Its cell has 96 O and 48 Sn, and one adsorbate on one side, which is 0.78 per nm².", "search": "The learned potential PET-MAD with D3 proposed poses from 80 starts and 48 further moves, and a second search proposed other sites for a product. DFT took a few steps in 12 trials, and went on to relax 6. The search was for the whole molecule, and didn't look for its reactions, whose products may lie much lower. Starts were put in contact, so a barrier may lie between the gas and a structure here.", "known_errors": "Against 25 measured energies of small molecules on bare MgO, TiO₂ and ZnO, r²SCAN+rVV10 passed our check. It missed them by 0.12 eV on average (20% of their mean), always binding too strongly, and changes between like cases by 0.08 eV (23%). The other methods' errors in the energies were 9% in rev-vdW-DF2, 17% in RPBE-D3, 24% in HSE06-D3 and 19% in ωB97M-V. In 76 adsorptions of molecules on silicon and, less often, its oxide and nitride, mostly weak ones, the mean differences from our values corrected to CCSD(T) were 8% (0.05 eV) for r²SCAN+rVV10, 10% for rev-vdW-DF2, 12% for ωB97M-V, 15% for RPBE-D3 and 17% for HSE06-D3. In 70 random cases, two searches that were at least as thorough as this one differed by over 0.05 eV in five (by up to 1.2 eV, or about 50%), and in a sixth only one of them found a minimum with the molecule whole. So a lower structure is missed in a few per cent or more. In 25 cases, 1.3 to 2 times the area moved the energy by 0.02 eV on average (1%), and 0.19 at most. In 27 cases on nine crystalline faces, a slab half as thick again moved it by 0.01 eV on average (1%) and 0.08 at most, but on rutile TiO₂(110) the thickness moved it by up to 0.3 eV (12%).", "notes": ["Binding on this face changes with the number of layers. On the bare slab, split water is bound about 0.1 eV (6%) more weakly than with five or six."], "adsorption_energy_eV": {"r²SCAN+rVV10": -1.47, "rev-vdW-DF2": -1.2, "RPBE-D3": -0.99, "HSE06-D3": -1.42, "ωB97M-V": -1.53}, "agreement": "The 5 functionals agree on the sign. They span 0.54 eV, or 37% of r²SCAN+rVV10's value.", "lower_product_from_another_start": {"about": "So in r²SCAN+rVV10 the whole adsorbate is at best metastable. The barrier to this wasn't calculated and may be high, and other products may lie lower.", "binding": "It is split into CHO2 (bonded to the surface's Sn) and H (bonded to the surface's O). Within the adsorbate 1 O–H bond opened.", "energy_from_the_same_zero_eV": {"r²SCAN+rVV10": -3.09, "rev-vdW-DF2": -2.56, "RPBE-D3": -2.25, "HSE06-D3": -2.96, "ωB97M-V": -3.19}}, "log10_of_the_desorption_rate_per_s": {"about": "Only an estimate, which takes the binding energy for the barrier. Its prefactor of 1e16 per second is assumed, and could be off by two or three powers of ten. Each 0.1 eV of error in the energy is about another, and r²SCAN+rVV10 mostly binds too strongly, so the true rate is probably higher, and may lie outside the range. A reaction may come first.", "150 °C": {"r²SCAN+rVV10": -2, "range_over_the_functionals": [-2, 4]}, "300 °C": {"r²SCAN+rVV10": 3, "range_over_the_functionals": [3, 7]}}, "in_r²SCAN+rVV10": {"geometry": {"about": "A bond here is a distance within 0.4 Å of the sum of two covalent radii, or 0.3 Å with H.", "binding": "1 of its O is bonded to 1 Sn of the surface.", "bonds_to_the_surface": {"adsorbate O (which had bonds to 1 C) to surface Sn (which had bonds to 5 O)": {"ang": [2.19], "bond_index_ICOBI": [0.33]}}, "height_of_its_lowest_O_over_the_outermost_O_ang": 0.72, "its_most_changed_bonds_free_and_adsorbed_ang": {"C–O": [[1.343, 1.305], [1.197, 1.234]], "C–H": [[1.098, 1.104]], "O–H": [[0.97, 0.974]]}, "largest_move_in_the_slab_but_for_H_ang": {"Sn": 0.11}, "shortest_distance_to_its_periodic_images_ang": 10.69}, "parts_of_the_energy_eV": {"straining_the_slab": 0.16, "straining_the_adsorbate": 0.12, "joining_the_two_in_those_shapes": -1.75}, "rVV10's_term_within_the_whole_eV": -0.21, "bader_charges_e": {"net_on_the_adsorbate's_atoms": 0.08, "at_its_closest_bonds_before_and_after": {"adsorbate O (which had bonds to 1 C)": [-1.21, -1.25], "surface Sn (which had bonds to 5 O)": [2.53, 2.61]}}, "dipole_of_the_free_adsorbate_debye": 1.55, "shift_of_the_vacuum_level_on_adsorption_eV": -0.92, "vibrations": {"about": "Harmonic and unscaled. The slab is fixed. Modes against the surface are rough, and those under 100 cm⁻¹ aren't listed.", "free_per_cm": [3706, 3030, 1809, 1400, 1300, 1117, 1044, 693, 631], "adsorbed_per_cm": [3648, 2938, 1652, 1427, 1360, 1204, 1153, 755, 694, 231, 179, 165, 156], "change_of_zero_point_energy_on_adsorption_eV": 0.06}, "other_relaxed_structures": [{"binding": "1 of its O is bonded to 1 Sn of the surface; its C is bonded to 1 O of the surface. It donates 1 hydrogen bond.", "closest_bonds": ["adsorbate O (which had bonds to 1 C) to surface Sn (which had bonds to 5 O), 2.02 Å", "adsorbate C (which had bonds to 1 H and 2 O) to surface O (which had bonds to 2 Sn), 1.52 Å"], "energy_from_the_same_zero_eV": -1.41}], "structure": {"about": "In Å, from the slab's nearest atom, with z along the outward normal.", "cell_ang": [[11.709, 0.0, 0.0], [4.018, 10.997, 0.0], [0.0, 0.0, 30.0]], "adsorbate": ["O 1.57 -2.27 2.84", "C 1.43 -2.06 1.56", "O 1.96 -2.82 0.73", "H 2.12 -3.07 2.97", "H 0.83 -1.19 1.27"], "nearest_atoms_of_the_slab": ["O 0.00 0.00 0.00", "Sn 1.90 -2.72 -1.45", "O 1.28 -4.68 -1.34", "O 3.96 -2.81 -1.34", "O -0.16 -2.62 -1.30", "O 2.51 -0.75 -1.30", "Sn -1.34 -0.89 -1.19", "O 3.81 -5.45 0.00", "Sn 1.30 0.95 -1.19", "O -2.64 -1.79 0.01", "O 2.59 1.86 0.01"]}}, "orbital_levels_from_the_vacuum_eV": {"about": "A thin slab's edges differ from a thick crystal's, and may be those of either face. An empty level within 1.2 eV of the vacuum is left out.", "r²SCAN+rVV10": {"clean_slab_over_the_whole_zone": {"highest_filled": -7.83, "lowest_empty": -6.4}, "free_adsorbate": {"highest_filled": -7.23}, "with_the_adsorbate_on_the_mesh": {"highest_filled": -6.94, "lowest_empty": -5.46, "shares_of_those_on_the_adsorbate": [0.0, 0.0]}}, "HSE06": {"clean_slab_over_the_whole_zone": {"highest_filled": -8.64, "lowest_empty": -6.22}, "free_adsorbate": {"highest_filled": -8.21}, "with_the_adsorbate_on_the_mesh": {"highest_filled": -7.76, "lowest_empty": -5.28, "shares_of_those_on_the_adsorbate": [0.0, 0.0]}}}, "runs_below": "They are those on the slab with its adsorbate, and any that ran out of memory. The references' had like inputs, and are left out with their warnings. The first steps were stopped after six on purpose, which the DFT code can call a failure.", "run_times": ["search for poses with the learned potential PET-MAD-S 1.6.0 and D3 (149 atoms): 1,916 s on 16 vCPUs (AMD EPYC).", "r²SCAN+rVV10 first steps from several poses in the DFT code, 4 runs (149 atoms): 187 to 333 s each on 8 vCPUs (AMD EPYC).", "r²SCAN+rVV10 relaxation, 6 runs (149 atoms): 40 to 587 s each on 8 vCPUs (AMD EPYC, Intel Xeon).", "relaxations with a learned potential, and not DFT (149 atoms): 45 s on one shared H100.", "r²SCAN+rVV10 forces at displaced structures, for vibrations, in the DFT code (149 atoms): 702 s on 8 vCPUs (AMD EPYC).", "r²SCAN+rVV10 single point, 4 runs (149 atoms): 109 to 189 s each on 8 vCPUs (AMD EPYC).", "rev-vdW-DF2 and RPBE single points, 2 runs (149 atoms): 53 to 81 s each on 8 vCPUs (Intel Xeon).", "HSE06 single point, 2 runs (149 atoms): 432 to 569 s each on 8 vCPUs (AMD EPYC).", "run in the DFT code that needed more memory, 2 runs: 722 to 739 s each on 8 vCPUs (AMD EPYC, Intel Xeon).", "ωB97M-V single point, 2 runs (149 atoms): 836 to 1,193 s each on 16 vCPUs (AMD EPYC, Intel Xeon)."]}